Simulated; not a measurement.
{"series": "Ni(tmeda)Cl2* + SiH3* → Ni(tmeda)Cl* + SiH3Cl* (tmeda is tetramethylethylenediamine, C6H16N2), on the clean faces of conductors", "what_changes": "the face", "about": "These values are gathered from the members' own records, and the series may have further members that aren't given here. A pair of members is compared in the methods that have both. The methods disagree on it if two put it in opposite orders, each by more than any stated margin, and it's otherwise too close to tell if one is within that margin. Signs are counted likewise. A percentage is null where the mean size is within the margin. Agreement between methods doesn't show that they're right.", "quantities": [{"quantity": "the reaction's energy, in eV", "methods_and_checks": ["Plane-wave PAW DFT. rev-vdW-DF2 made the structures and vibrations, from starts that learned potentials proposed, and r²SCAN+rVV10, optB88-vdW and RPBE are single points on those structures. optB88-vdW is close kin to rev-vdW-DF2, so their agreement shows little, and RPBE has no dispersion, so it binds large fragments too weakly. A star marks what is adsorbed. Each fragment is alone in its cell on a clean face, where a film that grows is crowded and rough. Energies are electronic, with no zero-point energy unless they say so. Against 9 binding energies of H, O and small molecules on Ru, Rh and Ir, derived from measurements, the mean absolute error was 0.33 eV (29% of the mean size) in rev-vdW-DF2, 0.49 (43%) in r²SCAN+rVV10, 0.33 (29%) in optB88-vdW and 0.29 (25%) in RPBE. In rev-vdW-DF2, all of them were too strong. RPBE's error is mostly that of NH₃ and two alkanes, which it binds too weakly or not at all. In rev-vdW-DF2, 7 differences between them of over 0.2 eV (0.61 on average) were 25% off, and 100% had the right sign. So rev-vdW-DF2 missed our pass mark (0.2 eV and 25%, with differences under 50% off and 85% right in sign). Trends between faces are barely tested. No measured case had a halogen, a precursor or a large ligand, or was on Mo or a compound. In all 26 whole reactions that were checked against tabulated enthalpies (of metal halides, carbonyls and RuO₄), all four methods put the way from the gaseous precursor to the film too far uphill, by a mean 1.6 to 1.9 eV a molecule (47% to 57% of the mean size). Their spread doesn't show this error, and how it's shared among the steps is unknown."], "members": [{"member": "NiSi(010)", "note": "SiH3* has a pose 0.10 eV lower in rev-vdW-DF2 that counts as broken, though its Si–H distance is only 2.08 Å, so its energy depends on where a bond is taken to end. ", "rev-vdW-DF2": -0.2, "r²SCAN+rVV10": -0.21, "optB88-vdW": -0.15, "RPBE": -0.19}, {"member": "NiSi(111)", "note": "SiH3Cl* is taken as it lands from the gas, with no full bond from its Si to the slab. A form with one may be much lower, and may be the one in which it lands on another face.", "rev-vdW-DF2": -1.03, "r²SCAN+rVV10": -0.75, "optB88-vdW": -0.87, "RPBE": -0.76}, {"member": "NiSi₂(111)", "note": "Ni(tmeda)Cl2* is taken as it lands from the gas, with no full bond from its Ni to the slab. A form with one may be much lower, and may be the one in which it lands on another face. SiH3Cl* is taken as it lands from the gas, with no full bond from its Si to the slab. A form with one may be much lower, and may be the one in which it lands on another face.", "rev-vdW-DF2": -0.88, "r²SCAN+rVV10": -0.52, "optB88-vdW": -0.79, "RPBE": -0.65}, {"member": "δ-Ni₂Si(100)", "note": "Ni(tmeda)Cl2* is taken as it lands from the gas, with no full bond from its Ni to the slab. A form with one may be much lower, and may be the one in which it lands on another face.", "rev-vdW-DF2": -0.82, "r²SCAN+rVV10": -0.74, "optB88-vdW": -0.72, "RPBE": -0.51}], "agreement": {"margin": 0.05, "all methods but RPBE": {"on_each_member's_sign": {"agree": 4, "disagree": 0}, "on_each_pair's_order": {"agree": 4, "disagree": 1, "too_close_to_tell": 1}}, "all methods": {"on_each_member's_sign": {"agree": 4, "disagree": 0}, "on_each_pair's_order": {"agree": 4, "disagree": 1, "too_close_to_tell": 1}}, "r²SCAN+rVV10 against rev-vdW-DF2": {"on_each_member's_sign": {"agree": 4, "disagree": 0}, "on_each_pair's_order": {"agree": 4, "disagree": 1, "too_close_to_tell": 1}, "mean_difference": 0.177, "mean_absolute_difference_as_percent_of_the_mean_size": 24.9, "mean_absolute_difference_in_changes_between_members_as_percent_of_their_mean_size": 51.4}, "optB88-vdW against rev-vdW-DF2": {"on_each_member's_sign": {"agree": 4, "disagree": 0}, "on_each_pair's_order": {"agree": 6, "disagree": 0}, "mean_difference": 0.1, "mean_absolute_difference_as_percent_of_the_mean_size": 13.7, "mean_absolute_difference_in_changes_between_members_as_percent_of_their_mean_size": 13.3}, "RPBE against rev-vdW-DF2": {"on_each_member's_sign": {"agree": 4, "disagree": 0}, "on_each_pair's_order": {"agree": 6, "disagree": 0}, "mean_difference": 0.205, "mean_absolute_difference_as_percent_of_the_mean_size": 28.0, "mean_absolute_difference_in_changes_between_members_as_percent_of_their_mean_size": 36.9}}}, {"quantity": "the barrier, as the rise from the reactants to the highest of them, the top and the products, in eV", "methods_and_checks": ["Plane-wave PAW DFT. rev-vdW-DF2 made the structures and vibrations, from starts that learned potentials proposed, and r²SCAN+rVV10, optB88-vdW and RPBE are single points on those structures. optB88-vdW is close kin to rev-vdW-DF2, so their agreement shows little, and RPBE has no dispersion, so it binds large fragments too weakly. A star marks what is adsorbed. Each fragment is alone in its cell on a clean face, where a film that grows is crowded and rough. Energies are electronic, with no zero-point energy unless they say so. Against 15 barriers of small molecules on Ru, Rh, Ir and NiAl, derived from measurements (three are those of functionals that match molecular beams, one of them RPBE), the mean absolute error was 0.41 eV (46% of the mean size) in rev-vdW-DF2, 0.50 (55%) in r²SCAN+rVV10, 0.35 (39%) in optB88-vdW and 0.16 (18%) in RPBE. On average rev-vdW-DF2 put the 7 from the gas 0.56 eV (77%) too low, the 5 splittings on the surface 0.29 eV (31%) too low and the 3 recombinations 0.28 eV (22%) too high. In rev-vdW-DF2, 29 differences between them of over 0.2 eV (0.87 on average) were 58% off, and 86% had the right sign. So rev-vdW-DF2 missed our pass mark (0.2 eV and 25%, with differences under 50% off and 85% right in sign). RPBE met it. Trends between faces are barely tested. No measured case had a halogen, a precursor or a large ligand, or was on Mo or a silicide. In all 26 whole reactions that were checked against tabulated enthalpies (of metal halides, carbonyls and RuO₄), all four methods put the way from the gaseous precursor to the film too far uphill, by a mean 1.6 to 1.9 eV a molecule (47% to 57% of the mean size). Their spread doesn't show this error, and how it's shared among the steps is unknown."], "members": [{"member": "NiSi(010)", "note": "On the lowest proposed path DFT couldn't converge this step's saddle, so the barrier is only an estimate, which may be too high or too low. SiH3* has a pose 0.10 eV lower in rev-vdW-DF2 that counts as broken, though its Si–H distance is only 2.08 Å, so its energy depends on where a bond is taken to end. ", "r²SCAN+rVV10": 0.39, "optB88-vdW": 0.37, "RPBE": 0.55}, {"member": "NiSi(111)", "note": "On the lowest proposed path DFT found no saddle, and its start relaxed straight to the products. Further bonds part past its top. SiH3Cl* is taken as it lands from the gas, with no full bond from its Si to the slab. A form with one may be much lower, and may be the one in which it lands on another face. ", "rev-vdW-DF2": 0.82, "r²SCAN+rVV10": 0.99, "optB88-vdW": 0.89, "RPBE": 1.11}, {"member": "NiSi₂(111)", "note": "On the lowest proposed path DFT couldn't converge this step's saddle, so the barrier is only an estimate, which may be too high or too low. Further bonds part past its top. Ni(tmeda)Cl2* is taken as it lands from the gas, with no full bond from its Ni to the slab. A form with one may be much lower, and may be the one in which it lands on another face. SiH3Cl* is taken as it lands from the gas, with no full bond from its Si to the slab. A form with one may be much lower, and may be the one in which it lands on another face. ", "r²SCAN+rVV10": 1.12, "optB88-vdW": 0.96, "RPBE": 0.87}, {"member": "δ-Ni₂Si(100)", "note": "Ni(tmeda)Cl2* is taken as it lands from the gas, with no full bond from its Ni to the slab. A form with one may be much lower, and may be the one in which it lands on another face.", "r²SCAN+rVV10": 1.17, "optB88-vdW": 1.19, "RPBE": 1.35}]}]}